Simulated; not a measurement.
{"formula": "C11H12ClN3S2", "space_group": "P-1", "property": "spin–orbit splittings at the band edges", "method": {"name": "r²SCAN with spin–orbit coupling", "program": "dft", "known_error": "In our tests on 11 semiconductors with no atom heavier than tellurium, r²SCAN's split-off energies were typically 5% under the measured ones (in Carrier and Wei, arXiv:cond-mat/0403409), while its gaps are usually too narrow, and its spin splittings have had only one test against measurement (Sakano et al., arXiv:1205.3005)."}, "notes": ["The bands, and so the gap, were made self-consistent with spin–orbit coupling, with no atom moved.", "The crystal has an inversion, which with time reversal keeps every level twofold, so no band's spins are split.", "Coordinates of k are in the reciprocal axes of the conventional cell.", "The remaining notes are on the crystal's structure and ground state.", "In a crystal of molecules, the gap in r²SCAN+rVV10 was typically 35 to 45% narrower than by G₀W₀ in our tests."], "values": {"r²SCAN_gap_without_the_coupling_eV": 2.68, "r²SCAN_gap_with_the_coupling_eV": 2.68, "valence_top_at": "zone-boundary point k = (0.5, 0.5, 0.5)", "conduction_bottom_at": "near k = (0.29, −0.08, 0.21)", "valence_spin_splitting_meV": 0, "valence_spin_splitting_coefficient_α_eV_Å": 0, "conduction_spin_splitting_meV": 0, "conduction_spin_splitting_coefficient_α_eV_Å": 0}, "structure": {"cell": {"a": 8.544, "b": 8.912, "c": 9.906, "alpha": 63.76, "beta": 76.47, "gamma": 65.81}, "sites": [["C", "2i", 0.0332, 0.1643, 0.289], ["C", "2i", 0.0453, 0.1976, 0.4197], ["C", "2i", 0.0764, 0.6839, 0.4005], ["C", "2i", 0.1865, 0.1543, 0.4875], ["C", "2i", 0.2044, 0.548, 0.2151], ["C", "2i", 0.3287, 0.4009, 0.9601], ["C", "2i", 0.354, 0.8787, 0.9842], ["C", "2i", 0.4046, 0.3128, 0.8624], ["C", "2i", 0.413, 0.3479, 0.0873], ["C", "2i", 0.4276, 0.7921, 0.886], ["C", "2i", 0.4382, 0.8267, 0.1106], ["H", "2i", 0.0314, 0.281, 0.1845], ["H", "2i", 0.0839, 0.8627, 0.6998], ["H", "2i", 0.1447, 0.051, 0.2798], ["H", "2i", 0.2254, 0.687, 0.5372], ["H", "2i", 0.2068, 0.5094, 0.9377], ["H", "2i", 0.2308, 0.9871, 0.9617], ["H", "2i", 0.3173, 0.0784, 0.463], ["H", "2i", 0.3237, 0.5211, 0.3884], ["H", "2i", 0.34, 0.3541, 0.7631], ["H", "2i", 0.3623, 0.8303, 0.7878], ["H", "2i", 0.3839, 0.894, 0.1879], ["H", "2i", 0.4427, 0.3777, 0.2711], ["N", "2i", 0.1019, 0.7104, 0.5151], ["N", "2i", 0.2102, 0.5883, 0.334], ["N", "2i", 0.3554, 0.4287, 0.1918], ["S", "2i", 0.0255, 0.6399, 0.1253], ["S", "2i", 0.1374, 0.2251, 0.635], ["Cl", "2i", 0.455, 0.7202, 0.5138]], "relaxed_in": "r²SCAN+rVV10", "starting_structure": "a measured one from the Crystallography Open Database"}, "ground_state": {"method": "r²SCAN+rVV10", "program": "dft", "energy_above_hull_meV_per_atom": 197, "magnetic_order": "none"}, "notes_on_the_results": {"notes": ["Without the coupling, neither edge is a threefold level that lies clear of the other bands, so no split-off energy is given.", "The remaining notes are on the crystal's structure and ground state.", "Its volume ends 6% smaller than in the measured structure from which it began. The calculation leaves out thermal and zero-point expansion."]}, "run_times": {"this_property": ["r²SCAN single point, 2 runs (58 atoms): 10 s (18 k-points) and 12 s (80 k-points) on 16 vCPUs.", "r²SCAN single point with band energies, 3 runs (58 atoms, 18 k-points): from 18 s (bands at 98 k-points) to 37 s (bands at 60 k-points) on 16 vCPUs, summing to 75 s.", "r²SCAN+SOC single point with band energies (58 atoms, 18 k-points, with a search for the band edges over many further k-points): 29 s on 16 vCPUs (Intel Xeon).", "Together these used 34 vCPU-minutes."]}}